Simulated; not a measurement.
{"formula": "ScCrF6", "space_group": "Fm-3m", "property": "refractive index and optical absorption", "method": {"name": "r²SCAN+U by independent particles, moved to HSE06's gap, without excitons, local fields, phonons or spin–orbit coupling", "program": "dft", "known_error": "We have no test on magnets, and in our tests on 54 other crystals with direct gaps over 1.2 eV, it missed the refractive index measured below the gap by 3% on average."}, "notes": ["In a magnet one shift for all transitions is crude, and those within an ion's own shell, which colour many such crystals, are missing. Its magnetic order, with its orbitals, has less symmetry than the given structure, and so adds to any difference between polarisations. Domains, or warmth, would average that part out.", "The onsets share the error of HSE06's gap. In our tests on 44 magnetic insulators of 3d metals, HSE06 missed the measured gap, mostly an edge of absorption, by 0.7 eV on average, and was usually too wide.", "The remaining notes are on the crystal's structure and ground state.", "In our tests on five chlorides and bromides, the gap in r²SCAN with a U was up to 1.5 eV too narrow. We have tested no fluoride, whose gap may be several eV too narrow.", "r²SCAN+U can choose the wrong magnetic order, or give one to a crystal that really has none."], "caution": "The crystal's structure or ground state is in some doubt; see the notes after the results.", "values": {"refractive_index_at_long_wavelengths": 1.46, "electronic_permittivity": 2.14, "refractive_index_at_589_nm": 1.47, "abbe_number": 63, "onset_of_direct_absorption_at_1_per_μm_eV": 6.73, "onset_above_band_gap_eV": 1.19, "onset_of_direct_absorption_at_10_per_μm_eV": 6.78, "direct_absorption_at_589_nm_per_μm": 0, "efficiency_of_an_ideal_solar_cell_0.5_μm_thick_by_direct_absorption_percent": 0.0}, "structure": {"cell": {"a": 7.832}, "sites": [["Sc", "4a", 0, 0, 0], ["Cr", "4b", 0.5, 0.5, 0.5], ["F", "24e", 0.2567, 0, 0]], "relaxed_in": "r²SCAN+U (U = 1 eV on Cr)", "starting_structure": "a calculated one, made by putting other elements into a structure from the Materials Project or the Crystallography Open Database and relaxing it with the learned potential PET-OMat"}, "ground_state": {"method": "r²SCAN+U", "program": "dft", "energy_above_hull_meV_per_atom": 7, "magnetic_order": "antiferromagnetic"}, "notes_on_the_results": {"notes": ["Every transition is moved up by 1.78 eV, which makes the least direct gap 5.60 eV, as in HSE06. The band gap in HSE06 is 5.54 eV, and without phonons nothing is absorbed between the two.", "The transition across r²SCAN+U's least direct gap is forbidden or nearly so: its Kane energy 2|p|²/m is under 0.01 eV. The first transition at that point whose mean Kane energy is 1 eV or more lies 2.70 eV higher.", "Direct absorption that is under 1 per μm, but can still matter in a thick piece, begins at the least direct gap of 5.60 eV.", "The polarisations' onsets lie close together: their spread, from where one reaches 1 per μm to where all do, is 0.01 eV.", "Up to 13 eV, the mean ε₂, smoothed, has 5 peaks, of which the lowest in energy and the most prominent are 0.39 at 6.8 eV, 1.0 at 7.5 eV, 4.5 at 10.0 eV and 2.4 at 11.3 eV.", "The remaining notes are on the crystal's structure and ground state.", "The crystal lies 7 meV per atom above another structure of this formula, one from our own calculations in space group R-3."]}, "run_times": {"this_property": ["HSE06 single point with band energies (16 atoms, 32 k-points, bands at 1 k-point, spin-polarised): 22 s on 16 vCPUs (AMD EPYC).", "r²SCAN+U single point with independent-particle optics, 2 runs (16 atoms, 216 k-points, spin-polarised): 35 s (1 k-point for the optics, 49 empty bands) and 3.7 min (71 empty bands) on 16 vCPUs (AMD EPYC).", "Together these used 74 vCPU-minutes."]}}